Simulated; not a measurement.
{"formula": "LaAg8Al4", "space_group": "I4/mmm", "property": "relaxed structure and formation energy", "method": {"name": "r²SCAN", "program": "dft", "known_error": "On alloys and other crystals with few anions or none in our tests, it missed measured formation enthalpies by 0.05 eV per atom and volumes by 1.5% on average. Its competing phases and elements may have used any of our builds. Put on one zero, their energies agreed within 0.13 meV per atom in nine of ten, but about one magnetic run in fifty ended in another state."}, "notes": ["A learned potential took the relaxation's first steps, and DFT finished it. No distortion of lower symmetry was looked for, except any that an order of spins or orbitals brings, so the crystal may be unstable against one.", "The hull is built from a list of measured and predicted phases of these elements, in the same method. Most of those were relaxed by a learned potential and then loosely by DFT, which in a few left the potential's cell as it was.", "In our tests the cohesive energies of 22 transition metals missed by 0.4 eV per atom on average, and a compound carries its elements' errors in proportion.", "The states at the Fermi level are averaged over about 0.1 eV.", "A label such as Ag1 counts that element's sites, in the structure's order.", "The formation energy is relative to double hcp La, fcc Ag and fcc Al.", "Our list of phases has no other structure of this formula, so none was compared."], "values": {"formation_energy_eV_per_atom": -0.22, "energy_above_hull_meV_per_atom": 0, "cohesive_energy_eV_per_atom": 3.39, "band_gap_eV": 0.0, "states_at_fermi_level_per_eV_per_atom": 0.36, "unenhanced_sommerfeld_coefficient_mJ_per_K2_per_mol_of_atoms": 0.84, "density_g_per_cm3": 7.83, "volume_Å3_per_atom": 18.09, "magnetic_order": "none", "dimensions_of_bonding": 3, "is_polar": false, "nearest_neighbours_Å": {"Al–Al": 2.68, "Ag–Al": 2.71, "La–Ag": 3.24}, "neighbours": {"La": "12 Ag (4 at 3.24 and 8 at 3.38 Å) and 8 Al at 3.57 Å", "Ag1": "4 Al at 2.85 Å, 9 Ag (5 at 2.87 to 2.99 and 4 at 3.37 Å) and 1 La at 3.24 Å", "Ag2": "4 Al at 2.71 Å, 6 Ag (2 at 2.92, 2 at 2.93 and 2 at 2.99 Å) and 2 La at 3.38 Å [distorted icosahedron]", "Al": "2 Al at 2.68 Å, 8 Ag (4 at 2.71 and 4 at 2.85 Å) and 2 La at 3.57 Å [icosahedron]"}, "lowest_mixture_of_other_formulas": [{"formula": "Ag4Al", "space_group": "P2_13", "share_of_atoms": 0.538, "formation_energy_eV_per_atom": -0.062, "structure_is_by_analogy": true}, {"formula": "La2Ag5Al5", "space_group": "Pmmm", "share_of_atoms": 0.369, "formation_energy_eV_per_atom": -0.394, "structure_is_from": "Alexandria"}, {"formula": "LaAg2Al3", "space_group": "P6/mmm", "share_of_atoms": 0.092, "formation_energy_eV_per_atom": -0.414, "structure_is_from": "Alexandria"}], "energy_above_that_mixture_meV_per_atom": -3}, "structure": {"cell": {"a": 9.363, "c": 5.366}, "sites": [["La", "2a", 0, 0, 0], ["Ag", "8i", 0.3465, 0, 0], ["Ag", "8j", 0.2796, 0.5, 0], ["Al", "8f", 0.25, 0.25, 0.25]], "relaxed_in": "r²SCAN", "before_relaxation": {"source": "a calculated one from the Open Quantum Materials Database", "space_group": "I4/mmm", "cell": {"a": 9.413, "c": 5.372}, "sites": [["La", "2a", 0, 0, 0], ["Ag", "8i", 0.3458, 0, 0], ["Ag", "8j", 0.2809, 0.5, 0], ["Al", "8f", 0.25, 0.25, 0.25]]}}, "notes_on_the_results": {"notes": ["The relaxed crystal is itself among the listed phases, one from OQMD.", "No lower state came from starting with parallel spins."]}, "run_times": {"relaxation_and_ground_state": ["The learned potential PET-MAD, first guess at the structure, which DFT may not use (13 atoms): 12 s on 4 vCPUs (AMD EPYC).", "r²SCAN single point, 5 runs (13 atoms): from 11 s to 44 s (both of those: 160 k-points, spin-polarised, light settings) on 4 vCPUs, summing to 96 s.", "r²SCAN relaxation (13 atoms, 160 k-points, 5 steps): 13 s on 4 vCPUs (Intel Xeon 6975P-C).", "r²SCAN single point with band energies (13 atoms, 180 k-points, bands at 94 k-points): 7 s on 16 vCPUs (AMD EPYC).", "Together these used 9.9 vCPU-minutes."]}}